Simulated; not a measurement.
{"formula": "TaNiIrPt", "space_group": "I-4m2", "property": "Mössbauer parameters", "of": {"nucleus": "193Ir"}, "method": {"name": "r²SCAN", "program": "dft", "known_error": "These runs use's own PAW data, which differ from the ground state's."}, "notes": ["Spin–orbit coupling is left out, which can move the gradients at and beside Ta, Ir and Pt. In our tests it moved some heavy elements' by next to nothing, and Bi's in Bi₂Se₃ by over half."], "values": {"sites": {"Ir": {"isomer_shift_mm_per_s": 0.59, "quadrupole_splitting_mm_per_s": 0.7, "Vzz_1e21_V_per_m2": 4.53, "asymmetry": 0, "Vzz_axis": "along c"}}}, "structure": {"cell": {"a": 3.888, "c": 7.579}, "sites": [["Ta", "2a", 0, 0, 0], ["Ni", "2b", 0, 0, 0.5], ["Ir", "2c", 0, 0.5, 0.25], ["Pt", "2d", 0, 0.5, 0.75]], "relaxed_in": "r²SCAN", "starting_structure": "a calculated one from the Alexandria database"}, "ground_state": {"method": "r²SCAN", "program": "dft", "energy_above_hull_meV_per_atom": 57, "magnetic_order": "none"}, "notes_on_the_results": {"notes": ["The parameters are for atoms at rest. Velocities are for the γ ray of 73 keV. The splitting has the sign of eQVzz, for the ground level's tabulated quadrupole moment Q of +751 mb (Stone, IAEA, INDC(NDS)-0833, 2021).", "By Löwdin's projections in the DFT code, Ir's d orbitals hold 8.00 electrons, and dxy + dx²−y² − (dxz + dyz)/2 − dz² is −0.03, with z along the axis of Vzz. These counts move charge from anions to cations, so they compare only between sites with like neighbours, and to about 0.03 electron. A positive imbalance makes Vzz more positive, but uneven p orbitals, which aren't counted, often outweigh it.", "The isomer shift is against Ir metal, from the density at the nucleus by a straight line that is fitted to the measured shifts of 7 sites. So few sites make the known error itself unsure, and five of them are complex ions, which we calculated in salts of our own choice."]}, "run_times": {"this_property": ["r²SCAN single point with electric field gradients (4 atoms, 18,000 k-points): 4.2 min on 4 vCPUs (Intel Xeon).", "r²SCAN single point with electric field gradients on a coarser k-mesh as a check (4 atoms, 6,912 k-points): 55 s on 4 vCPUs (Intel Xeon).", "r²SCAN single point (4 atoms, 3,456 k-points): 33 s on 4 vCPUs (AMD EPYC).", "Together these used 23 vCPU-minutes."]}}